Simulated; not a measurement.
{"formula": "ZnAl2Te4", "space_group": "I-4", "property": "quasiparticle band gap", "method": {"name": "G₀W₀ from r²SCAN, without phonons or spin–orbit coupling, but for the values that name the coupling", "program": "dft", "known_error": "In our tests on 16 semiconductors with heavy atoms, none an oxide, G₀W₀ from r²SCAN missed the measured band gap by 0.2 eV on average without spin–orbit coupling, and by 0.13 with it."}, "notes": ["For the gap with spin–orbit coupling, each band edge is moved as the coupling moves it in r²SCAN.", "The DFT code gives the quasiparticle levels, and our own scripts extrapolate them in plane waves and k-points and interpolate them onto a denser mesh of k-points.", "Coordinates of k are in the reciprocal axes of the conventional cell."], "structure": {"cell": {"a": 6, "c": 11.829}, "sites": [["Zn", "2a", 0, 0, 0], ["Al", "2b", 0, 0, 0.5], ["Al", "2c", 0, 0.5, 0.25], ["Te", "8g", 0.2349, 0.2617, 0.6328]], "relaxed_in": "r²SCAN+rVV10", "starting_structure": "a calculated one from the Materials Project"}, "values": {"band_gap_eV": 2.94, "gap_type": "indirect", "valence_top_at": "Γ", "conduction_bottom_at": "zone-boundary point k = (0, 0, 1)", "least_direct_gap_eV": 3.03, "least_direct_gap_at": "Γ", "numerical_error_eV": 0.07, "quasiparticle_weight_at_valence_top": 0.78, "quasiparticle_weight_at_conduction_bottom": 0.8, "gap_between_the_same_states_in_r²SCAN_eV": 2.08, "gap_between_the_same_states_with_bare_exchange_eV": 7.4, "band_gap_with_spin_orbit_eV": 2.68, "least_direct_gap_with_spin_orbit_eV": 2.77}, "ground_state": {"method": "r²SCAN+rVV10", "program": "dft", "energy_above_hull_meV_per_atom": 0, "band_gap_eV": 2.05, "band_gap_with_spin_orbit_eV": 1.78, "magnetic_order": "none"}, "notes_on_the_results": {"notes": ["G₀W₀ starts from r²SCAN without rVV10, whose gap on this structure is 2.08 eV.", "On 32 k-points, with the screening and the empty bands cut off at 100 eV, G₀W₀'s gap is an unconverged 2.75 eV. Extrapolating the mesh, from 16 and 32 points, changes that by +0.06 eV. Extrapolating the basis, by runs with harder PAW files and cutoffs of up to 260 eV on a coarser mesh, and by a remainder that is fitted to higher cutoffs in small cells, changes it by +0.13 eV. The numerical error is about ±0.07 eV, mostly from the basis."]}, "run_times": {"this_property": ["G₀W₀@r²SCAN quasiparticle energies with their ground state, 5 runs (7 atoms): from 10 s (4 k-points, 524 bands, 100 eV screening cutoff) to 54 s (32 k-points, 524 bands, 100 eV screening cutoff) on 4 vCPUs (AMD EPYC), summing to 2.2 min.", "G₀W₀@r²SCAN quasiparticle energies with their ground state (7 atoms, 4 k-points, 2,080 bands, 260 eV screening cutoff): 48 s on 16 vCPUs (AMD EPYC).", "r²SCAN+rVV10 single point with band energies, 2 runs (7 atoms, 4×4×4 k-mesh): 4 s (bands at 1 k-point) and 5 s (bands at 6 k-points) on 4 vCPUs (AMD EPYC 9R45).", "r²SCAN single point, 2 runs (7 atoms): 8 s (4×4×4 k-mesh) and 13 s (200 k-points) on 4 vCPUs (AMD EPYC).", "r²SCAN single point with band energies, 3 runs (7 atoms, 4×4×4 k-mesh): from 14 s (bands at 41 k-points) to 15 s (bands at 62 k-points) on 4 vCPUs, summing to 43 s.", "r²SCAN+SOC single point with band energies (7 atoms, 4×4×4 k-mesh, with a search for the band edges over many further k-points): 20 s on 4 vCPUs (AMD EPYC).", "Together these used 28 vCPU-minutes."]}}